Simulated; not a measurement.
{"formula": "Sc2RhCuAl4", "space_group": "Amm2", "property": "plasma frequency and Fermi velocity", "method": {"name": "r²SCAN", "program": "The DFT code and BoltzTraP2 26.3.1", "known_error": "In our tests on 28 metals, its plasma frequencies missed the measured ones by 13% in the median and were mostly too high, most of all in the magnets Fe and FeSn, at 1.7 and 2.6 times the measured."}, "notes": ["BoltzTraP2 interpolated the bands from 684 irreducible k-points. The sums over the Fermi surface are at 300 K, without spin–orbit coupling. The plasma frequency is Drude's, unscreened. All electrons are taken to have one mean free path λ, which isn't calculated. Correlations that make electrons heavier are left out."], "structure": {"cell": {"a": 6.745, "b": 4.085, "c": 9.656}, "sites": [["Sc", "2a", 0, 0, 0], ["Sc", "2b", 0.5, 0, 0.1412], ["Rh", "2a", 0, 0, 0.279], ["Cu", "2b", 0.5, 0, 0.8602], ["Al", "4c", 0.2005, 0, 0.7124], ["Al", "4c", 0.3038, 0, 0.4283]], "relaxed_in": "r²SCAN", "starting_structure": "a calculated one from the Open Quantum Materials Database"}, "values": {"plasma_frequency_eV": 3.71, "rms_fermi_velocity_1e5_m_per_s": 4.56, "resistivity_times_mean_free_path_1e-16_ohm_m2": 17.8, "lowest_plasma_frequency_eV": 2.63, "highest_plasma_frequency_eV": 4.71, "resistivity_times_mean_free_path_along_best_axis_1e-16_ohm_m2": 11.9, "resistivity_times_mean_free_path_along_worst_axis_1e-16_ohm_m2": 31.7}, "ground_state": {"method": "r²SCAN", "program": "dft", "energy_above_hull_meV_per_atom": 13, "magnetic_order": "none"}, "notes_on_the_results": {"notes": ["The plasma frequency is 4.71 eV along b, 3.48 along c and 2.63 along a, with a root mean square of 3.71. On their own k-mesh, these sums have 0.42 states per eV and atom at the Fermi level.", "The resistivity times λ is 11.9 × 10⁻¹⁶ Ω m² along b, 18.9 along c and 31.7 along a, with a harmonic mean of 17.8."]}, "run_times": {"this_property": ["r²SCAN single point with band energies (8 atoms, 320 k-points, bands at 108 k-points): 25 s on 4 vCPUs (AMD EPYC).", "r²SCAN single point with band energies, 4 runs (8 atoms, 320 k-points): from 9 s (bands at 264 k-points) to 17 s (bands at 684 k-points) on 16 vCPUs (AMD EPYC), summing to 53 s.", "BoltzTraP2, band interpolation and Boltzmann transport, 3 runs (8 atoms): from 4 s (5 bands, 108 irreducible k-points) to 7 s (6 bands, 684 irreducible k-points) on 4 vCPUs (AMD EPYC), summing to 15 s.", "Together these used 17 vCPU-minutes."]}}